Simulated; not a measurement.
{"material": "amorphous SiO₂/largely crystalline HfO₂ with an oxide layer of 50% Mg and 50% U", "family": "dipole layers between amorphous silica and largely crystalline hafnia", "design": {"dopant": "U", "codopant": "Mg", "share": 50}, "added_cations_1e14_per_cm2": {"Mg": 3.63, "U": 3.63}, "method": "Learned potentials made this structure. NEP89 quenched the two films, and PET-MAD relaxed them, and then, with every mass set to 25 u, melted the middle of the stack at 5000 K, held it at 3200 K for 4.5 ps, cooled it to 1400 K in 9 ps and then to 100 K, and relaxed it. r²SCAN at 500 eV (PAW, Γ point, dipole correction) then relaxed it for up to 12 steps, towards 0.12 eV/Å. Atoms tagged 0 stayed where the potentials put them, and those tagged 2 moved as one body. The undoped stacks' and crystalline oxides' values were calculated beforehand in the DFT code, with the same PAW files. A threshold shift is the vacuum step of a blank, which is the same stack with a layer of HfO₂, less this stack's.", "check_against_measurements": "This method missed its check: for six elements, differences between mean shifts were 0.32 V off, where 0.25 was allowed and predicting no change gives 0.44. That supports a large change's direction, and not its size. The other quantities are unchecked. No measured shift was compared for U.", "limits": "There is no silicon channel, gate metal or fixed charge, and the layer was put at the interface by hand. The potentials have no explicit long-range electrostatics. PET-MAD's energies favour large dipoles more than r²SCAN's do, so it probably exaggerates differences between layers. The slab's free faces can set its gap. The melt's height is fixed by an assumed volume for each oxide, which the added thickness mostly repeats.", "note": "This is one small glass. Its step scatters from glass to glass by 0.6 to 1.2 V, depending on the layer, so only the mean of many is a prediction. A state's shares are as the DFT code divides it among the atoms, and another division would give other shares.", "zero_of_the_shifts": "The blank only adds HfO₂ to HfO₂, which should shift nothing, yet its vacuum step lies 0.26 ± 0.05 V from that of the stack with no layer, for an unknown cause. So the zero of these shifts is unsure by about that much, and those from the blank were mostly more negative than the measured ones.", "threshold_shift_of_all_cells_V": {"mean": -0.366, "standard_error": 0.068, "cells": 126, "mean_from_the_stack_with_no_layer": -0.092}, "left_out_of_the_mean_because": "the gap was under 0.2 eV", "r2SCAN": {"vacuum_step_hafnia_less_silica_eV": -2.432, "slab_gap_eV": 0.147, "highest_filled_state_shares": {"Si": 0.03, "O": 0.94, "Hf": 0.0, "Mg": 0.02, "U": 0.0}, "lowest_empty_state_shares": {"Si": 0.0, "O": 0.12, "Hf": 0.01, "Mg": 0.0, "U": 0.87}, "threshold_shift_V": 1.165, "largest_force_left_eV_per_angstrom": 0.088, "dopants": {"Mg": {"effective_coordination_number": 3.69, "oxygen_bond_angstrom": 1.974, "share_of_its_oxygens_on_Si": 0.57, "share_of_its_oxygens_on_Hf": 0.36}, "U": {"effective_coordination_number": 4.92, "oxygen_bond_angstrom": 2.033, "share_of_its_oxygens_on_Si": 0.15, "share_of_its_oxygens_on_Hf": 0.7}}, "Si_O_Si_bridges": 40, "oxygens_on_one_Si": 16, "O_O_bonds": 0}, "structure_from_the_learned_potentials": {"cell_angstrom": [10.5, 10.5, 29.0], "elements": "Si O Si O O O O O O Si O O Si O O O Si O O O Si O O O Si O O O O O Si O Si Si Si Si Si Si O O O O O Si Si O O O Si O O Si O Si Si O O Si O Si O O O O Si O O O O O Si O O O O Hf O O O O Hf O O Hf O Hf Hf O O O O O Hf O Hf O Hf O Hf Hf Hf O Hf O Hf O Hf O Hf O O Hf O O Hf O Hf O O O O O O Hf Hf Hf Hf O O O O Hf O O O O O O O O O Hf O O Mg O O O O O U O O Mg O O O U O U U Mg Mg O O O O O", "tags": "110101100111101110000000111110101111000111001001001010011001101110010001122221121222121211112112111212122211222112112211121112211222222211112212111111111111111111111111", "positions_angstrom": [[7.76, 6.626, 14.471], [4.858, 10.011, 15.297], [9.562, 9.841, 6.349], [9.31, 5.202, 11.645], [8.583, 8.67, 5.741], [6.065, 2.71, 12.42], [0.682, 1.368, 13.869], [3.155, 3.699, 7.904], [9.185, 4.072, 5.644], [2.426, 5.03, 10.925], [4.038, 8.807, 9.957], [0.202, 9.975, 12.016], [8.148, 7.918, 9.434], [2.905, 9.26, 7.637], [0.197, 7.482, 11.252], [5.635, 3.584, 9.526], [2.951, 9.694, 9.244], [1.441, 1.63, 7.34], [7.373, 2.01, 5.824], [2.531, 6.176, 7.354], [7.741, 3.559, 6.275], [5.068, 5.57, 7.634], [2.299, 7.861, 5.414], [6.284, 1.317, 8.095], [0.338, 0.852, 15.34], [1.298, 2.696, 9.576], [9.215, 9.106, 9.891], [4.154, 7.885, 13.493], [7.925, 5.145, 13.851], [8.574, 0.166, 7.366], [9.064, 4.332, 12.998], [7.752, 3.458, 7.931], [5.176, 6.67, 13.236], [6.79, 2.629, 9.025], [7.388, 1.942, 11.97], [1.32, 0.432, 12.729], [7.122, 0.737, 6.839], [2.515, 6.272, 5.737], [0.587, 4.054, 7.36], [8.666, 2.823, 12.663], [7.107, 6.503, 15.97], [3.476, 5.738, 9.769], [2.121, 0.061, 5.436], [1.067, 1.28, 5.771], [10.142, 6.089, 10.598], [4.037, 5.784, 5.26], [10.129, 0.573, 5.437], [1.409, 9.41, 9.772], [3.575, 5.255, 8.189], [0.416, 9.106, 6.861], [9.398, 3.891, 18.131], [7.108, 8.424, 6.44], [5.951, 1.688, 18.475], [5.492, 5.781, 6.074], [1.964, 9.177, 6.311], [6.966, 7.939, 10.547], [5.175, 5.991, 11.788], [1.657, 3.068, 8.076], [7.347, 8.009, 8.0], [2.52, 2.05, 10.417], [9.09, 6.558, 9.434], [6.373, 9.893, 6.281], [2.321, 5.501, 12.444], [0.987, 5.257, 10.17], [0.157, 9.021, 10.695], [0.985, 2.749, 5.062], [1.237, 5.369, 5.188], [7.634, 2.06, 10.315], [6.233, 7.219, 5.808], [6.572, 4.59, 5.748], [0.334, 4.105, 5.759], [7.386, 1.775, 16.463], [10.415, 4.531, 13.921], [2.331, 8.022, 22.118], [0.568, 3.089, 23.933], [4.08, 6.908, 22.404], [5.826, 5.502, 21.919], [0.563, 9.311, 20.047], [4.076, 1.38, 20.227], [7.584, 0.282, 23.869], [5.848, 5.433, 19.766], [4.076, 3.093, 23.931], [0.575, 0.28, 23.875], [4.074, 1.658, 22.406], [0.539, 4.083, 19.997], [0.58, 6.906, 22.411], [9.2, 5.256, 19.766], [7.572, 3.091, 23.929], [7.568, 9.356, 19.661], [7.624, 1.298, 20.329], [9.211, 6.688, 18.36], [5.017, 5.588, 14.427], [9.322, 4.241, 23.506], [9.378, 1.327, 18.361], [5.202, 6.028, 16.328], [2.318, 0.245, 21.921], [9.739, 8.857, 15.905], [3.195, 3.517, 10.922], [9.367, 10.466, 19.814], [2.322, 4.24, 23.506], [3.975, 8.057, 18.553], [5.824, 2.773, 22.111], [0.686, 7.799, 18.508], [4.073, 5.532, 23.872], [0.57, 1.655, 22.404], [4.086, 8.341, 23.933], [7.662, 7.997, 18.218], [2.425, 6.622, 18.402], [5.825, 4.242, 23.5], [7.58, 8.341, 23.93], [5.831, 8.025, 22.109], [3.053, 8.956, 14.763], [0.569, 1.351, 20.28], [9.323, 5.501, 21.925], [2.304, 5.256, 19.83], [5.84, 6.959, 18.274], [9.333, 9.494, 23.502], [9.334, 8.023, 22.117], [0.584, 2.081, 16.365], [3.978, 7.621, 16.387], [4.093, 9.375, 20.099], [0.585, 8.338, 23.938], [4.101, 6.644, 20.246], [5.82, 0.146, 19.827], [2.298, 10.492, 19.833], [7.575, 1.657, 22.4], [5.833, 9.49, 23.501], [7.52, 6.642, 20.267], [9.099, 7.513, 14.51], [5.828, 0.248, 21.919], [7.571, 5.534, 23.878], [7.58, 6.908, 22.405], [4.077, 0.282, 23.874], [2.321, 2.769, 22.121], [9.329, 0.248, 21.914], [2.316, 5.497, 21.923], [2.374, 4.886, 15.565], [2.269, 1.431, 18.38], [9.627, 9.128, 17.965], [2.284, 3.933, 18.159], [0.574, 5.53, 23.883], [2.332, 9.491, 23.506], [2.3, 9.157, 18.243], [9.322, 2.776, 22.112], [5.05, 7.26, 10.262], [3.215, 0.84, 9.578], [4.359, 1.921, 16.566], [0.584, 6.58, 20.223], [2.59, 10.138, 13.311], [6.695, 7.447, 13.462], [6.207, 0.413, 16.26], [5.458, 9.659, 17.976], [9.351, 0.232, 15.347], [7.186, 9.084, 12.137], [7.597, 9.097, 16.484], [7.411, 4.173, 19.685], [0.581, 7.365, 16.466], [4.105, 2.763, 18.277], [1.889, 1.516, 11.738], [0.497, 2.672, 18.34], [1.34, 5.935, 14.495], [5.218, 3.981, 11.336], [7.777, 2.538, 18.636], [1.18, 9.945, 15.663], [5.249, 4.541, 17.703], [4.124, 4.054, 19.934], [7.424, 0.397, 12.443], [1.497, 7.752, 13.989]]}, "structure_after_r2SCAN": {"cell_angstrom": [10.5, 10.5, 29.0], "elements": "Si O Si O O O O O O Si O O Si O O O Si O O O Si O O O Si O O O O O Si O Si Si Si Si Si Si O O O O O Si Si O O O Si O O Si O Si Si O O Si O Si O O O O Si O O O O O Si O O O O Hf O O O O Hf O O Hf O Hf Hf O O O O O Hf O Hf O Hf O Hf Hf Hf O Hf O Hf O Hf O Hf O O Hf O O Hf O Hf O O O O O O Hf Hf Hf Hf O O O O Hf O O O O O O O O O Hf O O Mg O O O O O U O O Mg O O O U O U U Mg Mg O O O O O", "tags": "110101100111101110000000111110101111000111001001001010011001101110010001122221121222121211112112111212122211222112112211121112211222222211112212111111111111111111111111", "positions_angstrom": [[7.479, 6.319, 14.462], [4.544, 9.386, 15.232], [9.562, 9.841, 6.349], [9.288, 5.164, 11.705], [8.583, 8.67, 5.741], [6.119, 2.57, 12.405], [0.628, 1.078, 13.876], [3.155, 3.699, 7.904], [9.185, 4.072, 5.644], [2.427, 4.889, 10.909], [4.068, 8.694, 9.934], [0.074, 9.911, 11.884], [8.155, 7.79, 9.395], [2.905, 9.26, 7.637], [0.198, 7.395, 11.192], [5.645, 3.559, 9.512], [2.981, 9.607, 9.241], [1.441, 1.63, 7.34], [7.373, 2.01, 5.824], [2.531, 6.176, 7.354], [7.741, 3.559, 6.275], [5.068, 5.57, 7.634], [2.299, 7.861, 5.414], [6.284, 1.317, 8.095], [0.16, 0.426, 15.244], [1.304, 2.629, 9.571], [9.223, 8.984, 9.785], [3.772, 7.338, 13.524], [7.847, 4.881, 13.857], [8.574, 0.166, 7.366], [9.086, 4.21, 13.009], [7.752, 3.458, 7.931], [4.986, 6.337, 13.184], [6.805, 2.614, 9.008], [7.449, 1.839, 11.919], [1.224, 0.281, 12.612], [7.122, 0.737, 6.839], [2.515, 6.272, 5.737], [0.587, 4.054, 7.36], [8.75, 2.695, 12.622], [6.789, 6.09, 15.964], [3.419, 5.675, 9.774], [2.121, 0.061, 5.436], [1.067, 1.28, 5.771], [10.122, 5.984, 10.603], [4.037, 5.784, 5.26], [10.129, 0.573, 5.437], [1.441, 9.318, 9.767], [3.575, 5.255, 8.189], [0.416, 9.106, 6.861], [9.078, 3.136, 18.119], [7.108, 8.424, 6.44], [5.619, 0.838, 18.405], [5.492, 5.781, 6.074], [1.964, 9.177, 6.311], [7.0, 7.779, 10.544], [5.094, 5.799, 11.695], [1.657, 3.068, 8.076], [7.347, 8.009, 8.0], [2.505, 1.95, 10.411], [9.075, 6.417, 9.416], [6.373, 9.893, 6.281], [2.324, 5.247, 12.476], [0.962, 5.124, 10.223], [0.143, 8.912, 10.597], [0.985, 2.749, 5.062], [1.237, 5.369, 5.188], [7.674, 2.038, 10.279], [6.233, 7.219, 5.808], [6.572, 4.59, 5.748], [0.334, 4.105, 5.759], [7.089, 1.119, 16.441], [10.437, 4.441, 13.946], [1.988, 7.133, 22.057], [0.225, 2.2, 23.872], [3.737, 6.019, 22.343], [5.482, 4.613, 21.858], [0.218, 8.476, 19.98], [3.752, 0.536, 20.151], [7.241, -0.607, 23.809], [5.536, 4.638, 19.691], [3.733, 2.204, 23.87], [0.231, -0.609, 23.814], [3.73, 0.768, 22.345], [0.207, 3.242, 19.996], [0.237, 6.016, 22.35], [8.824, 4.504, 19.696], [7.228, 2.202, 23.868], [7.22, 8.506, 19.498], [7.286, 0.434, 20.254], [8.844, 5.963, 18.276], [4.931, 5.128, 14.265], [8.979, 3.352, 23.445], [9.058, 0.536, 18.307], [4.863, 5.268, 16.212], [1.975, -0.644, 21.86], [9.618, 8.4, 15.831], [3.216, 3.394, 10.9], [9.004, 9.621, 19.731], [1.979, 3.351, 23.445], [3.619, 7.226, 18.45], [5.48, 1.884, 22.05], [0.318, 7.01, 18.436], [3.729, 4.643, 23.811], [0.227, 0.766, 22.343], [3.743, 7.452, 23.872], [7.296, 7.272, 17.892], [2.053, 5.83, 18.335], [5.482, 3.353, 23.439], [7.236, 7.452, 23.87], [5.487, 7.136, 22.048], [2.738, 8.655, 14.58], [0.24, 0.505, 20.207], [8.98, 4.612, 21.864], [1.973, 4.476, 19.775], [5.511, 6.166, 18.19], [8.99, 8.604, 23.441], [8.99, 7.134, 22.056], [0.317, 1.564, 16.38], [3.61, 6.793, 16.299], [3.789, 8.527, 20.001], [0.241, 7.449, 23.877], [3.744, 5.785, 20.16], [5.511, -0.729, 19.762], [1.975, 9.657, 19.766], [7.232, 0.768, 22.339], [5.49, 8.601, 23.44], [7.184, 5.77, 20.24], [8.762, 7.275, 14.482], [5.484, -0.641, 21.858], [7.228, 4.645, 23.817], [7.236, 6.019, 22.344], [3.733, -0.607, 23.813], [1.978, 1.88, 22.06], [8.985, -0.641, 21.853], [1.973, 4.608, 21.862], [2.591, 4.317, 15.496], [1.964, 0.65, 18.338], [9.323, 8.401, 17.862], [1.957, 3.162, 18.144], [0.231, 4.641, 23.822], [1.988, 8.602, 23.445], [1.971, 8.372, 18.18], [8.979, 1.886, 22.052], [5.082, 7.128, 10.202], [3.226, 0.741, 9.618], [4.031, 1.219, 16.526], [0.22, 5.725, 20.139], [2.429, 9.816, 13.123], [6.415, 7.177, 13.502], [5.873, -0.231, 16.289], [5.154, 8.844, 17.841], [9.217, -0.254, 15.194], [7.243, 8.964, 12.065], [7.361, 8.672, 16.393], [7.054, 3.346, 19.594], [0.386, 6.797, 16.374], [3.767, 1.978, 18.276], [1.877, 1.438, 11.766], [0.165, 1.897, 18.393], [1.604, 5.562, 14.56], [5.226, 3.803, 11.325], [7.449, 1.743, 18.544], [1.053, 9.539, 15.581], [4.912, 3.747, 17.638], [3.803, 3.208, 19.908], [7.488, 0.274, 12.331], [1.165, 7.304, 13.986]]}, "run_times": ["melt and quench of 2 cells with the learned potential PET-MAD, 64 runs (168 atoms): 2,465 to 4,937 s each on 4 vCPUs (AMD EPYC, Intel Xeon).", "r²SCAN relaxation, 128 runs (168 atoms): 427 to 2,432 s each on 16 vCPUs (AMD EPYC, Intel Xeon).", "HSE06 single point, 4 runs (168 atoms): 837 to 1,033 s each on 16 vCPUs (AMD EPYC)."]}